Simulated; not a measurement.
{"formula": "C4H5CuN2S3", "space_group": "P2_1/c", "property": "orbital make-up of the electronic states", "method": {"name": "r²SCAN+rVV10, with Löwdin's projections of the states", "program": "our DFT code", "known_error": "In our tests on 61 crystals, our DFT code and VASP agreed within 0.05 eV on a centre and 1 point on a share nine times in ten, but another choice of orbitals often changes a share by 10 to 60% of itself, and typically moves a centre by 0.1 eV, or by 0.3 for an early metal's d and 0.7 for a metal's p."}, "notes": ["Our DFT code projects the states on free atoms' orbitals, made orthogonal by Löwdin's method, and our own script averages over energy, so counts and shares are approximate.", "A shell's centre is the mean energy of the middle 80% of its filled states, over all its element's atoms, and its marks are the means around their 10% and 90% points. Its count includes its share of the bonds, so a formally empty shell has one too.", "Energies are from the valence-band top, and states are counted down to −12 eV. A shell may have gaps between its marks, so its centre is a mean and needn't be a level. Weight in a distant band can pull a mark far out, and the centre too.", "The shares of the highest filled and the lowest empty state are means over any states that are degenerate with them. Those within 0.3 eV can differ, since a flatter band nearby can outweigh that state.", "The rest of the states lies in shells that aren't named, such as most elements' outer s, or in no orbital, as between the atoms. Most metals' empty p shells aren't projected on, so their neighbours' counts and shares take in part of that weight.", "The remaining notes are on the crystal's structure and ground state.", "r²SCAN+rVV10 puts Cu's and Ag's filled d levels too high, so such a compound's gap is typically 0.6 to 1.1 eV too narrow, and can close."], "caution": "Some of these results are doubtful; see the notes after them.", "structure": {"cell": {"a": 5.797, "b": 19.68, "c": 6.655, "beta": 105.34}, "sites": [["Cu", "4e", 0.1744, 0.2007, 0.2008], ["C", "4e", 0.2256, 0.142, 0.7883], ["C", "4e", 0.31, 0.6519, 0.2388], ["C", "4e", 0.3947, 0.0302, 0.6979], ["C", "4e", 0.4345, 0.59, 0.779], ["N", "4e", 0.4193, 0.1501, 0.722], ["N", "4e", 0.4948, 0.6776, 0.2449], ["H", "4e", 0.2952, 0.5874, 0.6314], ["H", "4e", 0.2964, 0.0208, 0.5363], ["H", "4e", 0.3493, 0.5933, 0.9062], ["H", "4e", 0.4761, 0.1975, 0.6975], ["H", "4e", 0.4837, 0.516, 0.2685], ["S", "4e", 0.0436, 0.2054, 0.8253], ["S", "4e", 0.0569, 0.8867, 0.7271], ["S", "4e", 0.1761, 0.0566, 0.8359]], "relaxed_in": "r²SCAN+rVV10", "starting_structure": "a measured one from the Crystallography Open Database"}, "values": {"filled_shells": {"Cu 3d": {"electrons_per_atom": 9.7, "centre_eV": -1.48, "lower_mark_eV": -3.5, "upper_mark_eV": -0.5}, "C 2p": {"electrons_per_atom": 2.4, "centre_eV": -6.32, "lower_mark_eV": -9.0, "upper_mark_eV": -4.2}, "N 2p": {"electrons_per_atom": 3.6, "centre_eV": -5.84, "lower_mark_eV": -10.4, "upper_mark_eV": -1.9}, "H 1s": {"electrons_per_atom": 0.6, "centre_eV": -6.8, "lower_mark_eV": -10.1, "upper_mark_eV": -3.6}, "S 3p": {"electrons_per_atom": 4.2, "centre_eV": -3.83, "lower_mark_eV": -7.3, "upper_mark_eV": -1.0}}, "shares_within_0.3_eV_of_the_valence_band_top_percent": {"Cu 3d": 52, "S 3p": 34, "N 2p": 7, "C 2p": 4, "H 1s": 1, "the rest": 3}, "shares_within_0.3_eV_of_the_conduction_band_bottom_percent": {"C 2p": 46, "S 3p": 19, "N 2p": 18, "Cu 3d": 2, "H 1s": 2, "the rest": 12}, "shares_of_the_highest_filled_state_percent": {"Cu 3d": 49, "S 3p": 40, "N 2p": 6, "C 2p": 2, "the rest": 3}, "shares_of_the_lowest_empty_state_percent": {"C 2p": 46, "N 2p": 21, "S 3p": 16, "H 1s": 2, "Cu 3d": 2, "the rest": 13}}, "ground_state": {"method": "r²SCAN+rVV10", "program": "our DFT code", "energy_above_hull_meV_per_atom": 188, "magnetic_order": "none"}, "notes_on_the_results": {"notes": ["What a shell has below the lowest energy that is counted, as in the 2s bands of N, O and F, is left out, so its count can be short. That limit may run through a band here, so the marks and centres of N 2p and H 1s may depend on it.", "The remaining notes are on the crystal's structure and ground state.", "Its volume ends 6% smaller than in the measured structure from which it began. The calculation leaves out thermal and zero-point expansion."]}, "run_times": {"this_property": ["Our DFT code, r²SCAN+rVV10 single point with density of states (60 atoms, 60 k-points, 270-point k-mesh for the density of states): 2.3 min on 16 vCPUs (AMD EPYC)."]}}